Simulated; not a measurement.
{"formula": "Cu2SiSe2S", "space_group": "Cmc2_1", "property": "orbital make-up of the electronic states", "method": {"name": "r²SCAN, with Löwdin's projections of the states", "program": "our DFT code", "known_error": "In our tests on 61 crystals, our DFT code and VASP agreed within 0.05 eV on a centre and 1 point on a share nine times in ten, but another choice of orbitals often changes a share by 10 to 60% of itself, and typically moves a centre by 0.1 eV, or by 0.3 for an early metal's d and 0.7 for a metal's p."}, "notes": ["Our DFT code projects the states on free atoms' orbitals, made orthogonal by Löwdin's method, and our own script averages over energy, so counts and shares are approximate.", "A shell's centre is the mean energy of the middle 80% of its filled states, over all its element's atoms, and its marks are the means around their 10% and 90% points. Its count includes its share of the bonds, so a formally empty shell has one too.", "Energies are from the valence-band top, and states are counted down to −12 eV, or −17 for Si 3p, Se 4p and S 3p. A shell may have gaps between its marks, so its centre is a mean and needn't be a level. Weight in a distant band can pull a mark far out, and the centre too.", "The shares of the highest filled and the lowest empty state are means over any states that are degenerate with them. Those within 0.3 eV can differ, since a flatter band nearby can outweigh that state.", "These states are calculated without spin–orbit coupling, which would split Se 4p.", "The remaining notes are on the crystal's structure and ground state.", "r²SCAN puts Cu's and Ag's filled d levels too high, so such a compound's gap is typically 0.6 to 1.1 eV too narrow, and can close."], "caution": "Some of these results are doubtful; see the notes after them.", "structure": {"cell": {"a": 11.426, "b": 6.575, "c": 6.224}, "sites": [["Cu", "8b", 0.1507, 0.1731, 0], ["Si", "4a", 0, 0.3394, 0.4856], ["Se", "8b", 0.1636, 0.1768, 0.3826], ["S", "4a", 0, 0.3485, 0.8522]], "relaxed_in": "r²SCAN", "starting_structure": "a calculated one, made by putting other elements into a structure from the Materials Project or the Crystallography Open Database and relaxing it with the learned potential PET-OMat"}, "values": {"filled_shells": {"Cu 3d": {"electrons_per_atom": 9.8, "centre_eV": -2.07, "lower_mark_eV": -3.9, "upper_mark_eV": -1.0}, "Si 3p": {"electrons_per_atom": 2.2, "centre_eV": null, "lower_mark_eV": null, "upper_mark_eV": -2.2}, "Se 4p": {"electrons_per_atom": 4.7, "centre_eV": -3.89, "lower_mark_eV": -6.4, "upper_mark_eV": -0.8}, "S 3p": {"electrons_per_atom": 4.6, "centre_eV": -5.47, "lower_mark_eV": -8.3, "upper_mark_eV": -2.1}}, "shares_within_0.3_eV_of_the_valence_band_top_percent": {"Cu 3d": 46, "Se 4p": 43, "S 3p": 6, "Si 3p": 2, "the rest": 4}, "shares_within_0.3_eV_of_the_conduction_band_bottom_percent": {"Si 3p": 19, "Se 4p": 19, "S 3p": 13, "Cu 3d": 6, "the rest": 44}, "shares_of_the_highest_filled_state_percent": {"Se 4p": 48, "Cu 3d": 44, "S 3p": 4, "Si 3p": 1, "the rest": 2}, "shares_of_the_lowest_empty_state_percent": {"Se 4p": 9, "Si 3p": 8, "S 3p": 7, "Cu 3d": 1, "the rest": 76}}, "ground_state": {"method": "r²SCAN", "program": "our DFT code", "energy_above_hull_meV_per_atom": 32, "magnetic_order": "none"}, "notes_on_the_results": {"notes": ["Part of Si 3p lies far down, among the s bands, which pull its lower mark down to −14.7 eV, and can pull its centre too, which comes out at −7.34 eV, so neither is given as a value.", "The rest of the states lies in shells that aren't named, such as most elements' outer s, or in no orbital, as between the atoms. At the conduction-band bottom it is so large that the named shells are a poor description. Most metals' empty p shells aren't projected on, so their neighbours' counts and shares take in part of that weight.", "The remaining notes are on the crystal's structure and ground state.", "Another structure of this formula, one from our own calculations in space group Cc, lies 22 meV per atom below the crystal."]}, "run_times": {"this_property": ["Our DFT code, r²SCAN single point with density of states (12 atoms, 100 k-points, 900-point k-mesh for the density of states): 34 s on 16 vCPUs (AMD EPYC)."]}}